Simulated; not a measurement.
{"formula": "Y3Co4Ga2", "space_group": "C2/m", "property": "magnetic moments under pressure", "method": {"name": "r²SCAN, from cells of slightly less and more volume with the shape and atoms relaxed, at 0 K", "program": "dft", "known_error": "In our tests of r²SCAN on three strongly magnetic metals, the net moment's fall with pressure was within 12% of the measured one in two of them, but three times too small in YFe₂, and in 29 crystals whose d ln m/d ln V was 1 or more, another meta-GGA found no magnetic order in half, and typically differed by a factor of two in the rest."}, "notes": ["The remaining notes are on the crystal's structure and ground state.", "r²SCAN puts the magnetic metals Cr, Fe and Co too low in energy beside many of their compounds, so one that has been made can seem unstable, most of all where that element is among its competing phases.", "r²SCAN can give a metal moments that are too large, or that the real one lacks, and can choose the wrong order."], "structure": {"cell": {"a": 10.064, "b": 4.17, "c": 8.02, "beta": 102.08}, "sites": [["Y", "2a", 0, 0, 0], ["Y", "4i", 0.3762, 0, 0.6189], ["Co", "4i", 0.082, 0, 0.6294], ["Co", "4i", 0.2449, 0, 0.9215], ["Ga", "4i", 0.3211, 0, 0.2297]], "relaxed_in": "r²SCAN", "starting_structure": "a calculated one from the Open Quantum Materials Database"}, "values": {"log_moment_slope_with_log_volume": 1.18, "hydrostatic_bulk_modulus_GPa": 90.2}, "ground_state": {"method": "r²SCAN", "program": "dft", "energy_above_hull_meV_per_atom": 94, "magnetic_order": "ferromagnetic"}, "notes_on_the_results": {"notes": ["With 2% less and more volume (steps of 0.02 in ln V), and the shape and atoms relaxed, in the same magnetic order, the pressure changes by +1.87 and −1.74 GPa, which is a bulk modulus of 90.2 GPa. Each 1% of volume changes a by 0.49%, b by 0.28% and c by 0.23%, and the angles too.", "The integral of the spin density's size, which is 0.89 μB per atom, changes by −2.44% when squeezed and by +2.27% when stretched, so d ln m/d ln V is 1.18. The net moment changes by −0.113 and +0.091 μB per formula unit."]}, "run_times": {"this_property": ["r²SCAN relaxation in a fixed cell, 9 runs (9 atoms, 576 k-points, spin-polarised): from 36 s (1 step) to 2.2 min (4 steps) on 16 vCPUs, summing to 9.0 min."]}}